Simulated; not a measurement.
{"formula": "Rb4CuSi2O7", "space_group": "P-1", "property": "lattice thermal conductivity", "of": {"temperature_K": 300}, "method": {"name": "the phonons' Boltzmann equation with three-phonon, four-phonon and isotope scattering but none by spins, and wave-like tunnelling between branches, on forces from r²SCAN", "program": "The DFT code, and phono3py 4.13, with our own scripts for the force constants, the four-phonon rates and the isotopes' scattering", "known_error": "In our test of r²SCAN near 300 K on 7 crystals with such strongly damped phonons, it was typically a factor of 1.4 from the measured value, and mostly too low. None of those was a metal or a magnet, or held hydrogen. Our first tests had four-phonon rates from the quartic constants alone. With this record's method, on r²SCAN's or r²SCAN+rVV10's forces from the DFT code, 68 crystals' conductivities near 300 K lay a median of 12% above their measured values, and missed them by a factor of 1.3 on average. Most of those have no molecular ion."}, "notes": ["The crystal is taken as perfectly ordered, and any mixing of its elements on one kind of site, as in a solid solution, would usually lower the conductivity, and greatly if their masses differ widely.", "The conductivity is a mean over directions, for the perfect lattice as it is at 0 K, whether or not that survives to this temperature.", "The force constants were fitted to the forces in 70 randomly displaced supercells, with Born charges found by perturbation theory with PBEsol+U, on the crystal as relaxed in that, with a U of 7 eV on Cu.", "The forces are those of the antiferromagnetic state that was calculated, at 0 K. Heat that the spins carry is left out, and so is their scattering of phonons. That scattering would lower the lattice's part, above all where the spins are disordered. In our test at 300 K, MnF₂, MnO and MnTe, and NiO and Fe₂O₃ with a U, came out at 0.7 to 1.4 times their measured conductivities, but Cr₂O₃ at 3.4 times.", "The strongest bonds set the cubic forces' share, which says little of a loosely held atom.", "The carriers' medians are weighted by the heat that each mode carries, and that of the free path needn't be the product of the other two. These medians follow whichever modes still carry the heat, so more scattering can raise them.", "The carriers' speed along a direction is only its part that way, and the figures that name no direction are of the mean.", "Branches are counted from the lowest at each wavevector.", "The phonons' mesh has 729 wavevectors, and a listed mode's share of the heat is that of all its equivalent wavevectors together. The modes nearest Γ also stand for the longer waves that the mesh misses, so their shares, and those of the lowest frequencies, depend on the mesh. The four-phonon rates are sampled at random, so the lifetime and share of a mode that is scattered mostly that way can be far off.", "Tunnelling between branches is in the conductivity, and is left out of the shares of the heat and of the medians.", "An element's sites are numbered in the order in which the structure lists them.", "The heat capacity and the diffusivity too are the vibrations' alone.", "Wavevectors q are in the reciprocal axes of the conventional cell.", "The remaining notes are on the crystal's structure and ground state.", "r²SCAN can choose the wrong magnetic order, or give one to a crystal that really has none."], "caution": "Some of these results are doubtful; see the notes after them.", "structure": {"cell": {"a": 6.279, "b": 7.131, "c": 7.156, "alpha": 114.57, "beta": 100.43, "gamma": 107.86}, "sites": [["Rb", "2i", 0.1804, 0.4204, 0.7791], ["Rb", "2i", 0.4357, 0.9567, 0.7235], ["Cu", "1a", 0, 0, 0], ["Si", "2i", 0.2825, 0.4202, 0.275], ["O", "1h", 0.5, 0.5, 0.5], ["O", "2i", 0.0245, 0.2599, 0.267], ["O", "2i", 0.2957, 0.6415, 0.2628], ["O", "2i", 0.3133, 0.2296, 0.0638]], "relaxed_in": "r²SCAN", "starting_structure": "a calculated one from the Materials Project"}, "values": {"conductivity_W_per_m_K": 1.3, "conductivity_by_axis_W_per_m_K": {"a": 1.1, "b": 0.97, "c": 0.95}, "principal_conductivities_W_per_m_K": [0.75, 0.95, 2.1], "isotopically_pure_conductivity_W_per_m_K": 1.3, "conductivity_in_100_nm_grains_W_per_m_K": 1.1, "conductivity_by_axis_within_one_100_nm_grain_W_per_m_K": {"a": 0.95, "b": 0.83, "c": 0.84}, "frequency_below_which_heat_is_carried_in_100_nm_grains_cm-1": {"50%": 66, "90%": 461}, "percent_of_heat_by_the_lowest_three_branches_in_100_nm_grains": 48, "lattice_thermal_diffusivity_mm2_per_s": 0.73, "isochoric_heat_capacity_MJ_per_m3_K": 1.73, "heat_carriers": {"median_free_path_nm": 3.7, "median_speed_km_per_s": 2.0, "median_lifetime_ps": 2.7, "percent_of_heat_capacity_that_carries_half_the_heat": 2.9}, "heat_carriers_along_the_best_direction": {"median_speed_km_per_s": 1.9, "median_lifetime_ps": 1.3, "percent_of_heat_capacity_that_carries_half_the_heat": 3.6}, "heat_carriers_along_the_worst_direction": {"median_speed_km_per_s": 1.3, "median_lifetime_ps": 4.5, "percent_of_heat_capacity_that_carries_half_the_heat": 0.57}, "frequency_below_which_heat_is_carried_cm-1": {"50%": 49, "90%": 446}, "percent_of_heat_by_frequency_cm-1": {"0 to 50": 50, "50 to 100": 13, "100 to 150": 4, "150 to 200": 2, "200 to 250": 3, "250 to 300": 6, "300 to 350": 2, "350 to 400": 4, "400 to 450": 5, "450 to 500": 5, "over 500": 5}, "percent_of_heat_by_branch": {"1": 19, "2": 18, "3": 17, "4": 2, "5": 2, "6": 1, "7 to 42": 41}, "modes_that_carry_the_most_heat": [{"branch": 3, "at": "q = (1/9, −1/9, 0)", "equivalent_wavevectors": 2, "frequency_cm-1": 26, "speed_km_per_s": 3.7, "lifetime_ps": 18, "percent_of_heat": 1.9}, {"branch": 3, "at": "q = (0, 1/9, 0)", "equivalent_wavevectors": 2, "frequency_cm-1": 31, "speed_km_per_s": 4.4, "lifetime_ps": 12, "percent_of_heat": 1.8}, {"branch": 3, "at": "q = (0, 0, 1/9)", "equivalent_wavevectors": 2, "frequency_cm-1": 25, "speed_km_per_s": 4.0, "lifetime_ps": 15, "percent_of_heat": 1.7}, {"branch": 2, "at": "q = (1/9, 0, 0)", "equivalent_wavevectors": 2, "frequency_cm-1": 17, "speed_km_per_s": 2.6, "lifetime_ps": 28, "percent_of_heat": 1.5}, {"branch": 3, "at": "q = (0, 1/9, −1/9)", "equivalent_wavevectors": 2, "frequency_cm-1": 22, "speed_km_per_s": 3.6, "lifetime_ps": 14, "percent_of_heat": 1.4}, {"branch": 3, "at": "q = (1/9, 0, −1/9)", "equivalent_wavevectors": 2, "frequency_cm-1": 28, "speed_km_per_s": 3.7, "lifetime_ps": 11, "percent_of_heat": 1.2}, {"branch": 1, "at": "q = (1/9, −1/9, 0)", "equivalent_wavevectors": 2, "frequency_cm-1": 13, "speed_km_per_s": 2.0, "lifetime_ps": 38, "percent_of_heat": 1.1}, {"branch": 3, "at": "q = (1/9, 0, 0)", "equivalent_wavevectors": 2, "frequency_cm-1": 27, "speed_km_per_s": 3.8, "lifetime_ps": 9.6, "percent_of_heat": 1.1}], "heat_capacity_weighted_anharmonic_linewidth_percent_of_frequency": 4.1, "cubic_forces_at_classical_thermal_displacements_percent_of_harmonic": 17, "four_phonon_percent_of_heat_carrying_phonons_scattering": 15, "tunnelling_percent_of_conductivity": 18}, "ground_state": {"method": "r²SCAN", "program": "dft", "energy_above_hull_meV_per_atom": 1, "magnetic_order": "antiferromagnetic"}, "notes_on_the_results": {"notes": ["The isotopes' scattering is by Tamura's formula, with each atom's density of modes from our own sum over 23,809 wavevectors, in place of phono3py's widths.", "The four-phonon rates are our own sum of the golden rule. Beside the quartic constants, their amplitude has the cubic ones in second order, which cancel much of the quartic term where stiff bonds swing.", "Resonances, which the three-phonon rates already count, are subtracted from the four-phonon ones, and a rate that then falls below zero is set to zero.", "The direction of the lowest principal value lies 26° from c.", "The conductivity would be 17% higher without four-phonon scattering, and unchanged in the relaxation-time approximation.", "Our own correction for the longest sound waves, which phono3py's mesh samples poorly, gives 9% of the conductivity.", "The grains' walls are taken to scatter every phonon. The conductivity in grains includes 0.23 W/(m K) of tunnelling, which was calculated again with the walls' scattering added to the modes' widths. The values by axis within one grain include tunnelling.", "Tunnelling isn't calculated again for the mean values without four-phonon scattering and with one isotope of each element, but is held at 0.23 W/(m K).", "By the fitted force constants, the lowest optical mode at Γ is 58 cm⁻¹, with 99% of its kinetic energy on Rb (66% on Rb1 and 33% on Rb2); and the lowest mode of the waves that double the cell, at q = (0, 1/2, 0), is 34 cm⁻¹, with 60% of its kinetic energy on Rb (44% on Rb1 and 16% on Rb2), 27% on O and 13% on Si. Under 40 cm⁻¹ the fit can be off by tens of cm⁻¹, and can hide a weak instability. A mode can be low because its atoms are heavy, so these shares needn't show which atom is held most loosely.", "At 300 K its phonons are strongly damped. Heat then also shifts their frequencies, which is left out, and can change the value by a third or more.", "A separate calculation of its harmonic spectrum, by frozen waves, found no imaginary mode at its own wavevectors.", "The remaining notes are on the crystal's structure and ground state.", "Without a U, the gap in r²SCAN of a compound with moments on an open d shell can be several times too narrow."]}, "run_times": {"this_property": ["Drawing of randomly displaced supercells: 3 s on 4 vCPUs (Intel Xeon).", "r²SCAN single point, 74 runs (spin-polarised): from 16 s (84 atoms, 4 k-points) to 2.3 min (140 atoms, 8 k-points) on 16 vCPUs (AMD EPYC), summing to 63 min.", "PBEsol+U single point, 3 runs (28 atoms, spin-polarised): from 10 s (24 k-points) to 22 s (80 k-points) on 16 vCPUs (AMD EPYC), summing to 42 s.", "PBEsol+U search for the lowest filling of the orbitals (28 atoms, 6 k-points, spin-polarised, light settings): 23 s on 4 vCPUs (AMD EPYC).", "PBEsol+U relaxation (28 atoms, 24 k-points, spin-polarised, 5 steps): 22 s on 16 vCPUs (AMD EPYC).", "PBEsol+U single point with band energies, 2 runs (28 atoms, 80 k-points, spin-polarised): 18 s (bands at 30 k-points) and 48 s (bands at 80 k-points) on 16 vCPUs (AMD EPYC).", "PBEsol+U DFPT permittivity and Born charges with their ground state (28 atoms, 32 k-points, further k-points of its own for the field's response, spin-polarised): 91 s on 16 vCPUs (AMD EPYC).", "phono3py and our own script, phonon Boltzmann transport with three-phonon scattering and randomly sampled four-phonon processes, after a fit of force constants to given forces (14 atoms, 729 three-phonon q-points): 19 min on 16 vCPUs (Intel Xeon).", "Together these used 23 vCPU-hours."]}}